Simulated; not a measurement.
{"material": "amorphous SiO₂/largely crystalline HfO₂ with an oxide layer of 50% Ba and 50% In", "family": "dipole layers between amorphous silica and largely crystalline hafnia", "design": {"dopant": "In", "codopant": "Ba", "share": 50}, "added_cations_1e14_per_cm2": {"Ba": 3.63, "In": 3.63}, "method": "Learned potentials made this structure. NEP89 quenched the two films, and PET-MAD relaxed them, and then, with every mass set to 25 u, melted the middle of the stack at 5000 K, held it at 3200 K for 4.5 ps, cooled it to 1400 K in 9 ps and then to 100 K, and relaxed it. r²SCAN at 500 eV (PAW, Γ point, dipole correction) then relaxed it for up to 12 steps, towards 0.12 eV/Å. Atoms tagged 0 stayed where the potentials put them, and those tagged 2 moved as one body. The undoped stacks' and crystalline oxides' values were calculated beforehand in the DFT code, with the same PAW files. A threshold shift is the vacuum step of a blank, which is the same stack with a layer of HfO₂, less this stack's.", "check_against_measurements": "This method missed its check: for six elements, differences between mean shifts were 0.32 V off, where 0.25 was allowed and predicting no change gives 0.44. That supports a large change's direction, and not its size. The other quantities are unchecked. No measured shift was compared for Ba. No measured shift was compared for In.", "limits": "There is no silicon channel, gate metal or fixed charge, and the layer was put at the interface by hand. The potentials have no explicit long-range electrostatics. PET-MAD's energies favour large dipoles more than r²SCAN's do, so it probably exaggerates differences between layers. The slab's free faces can set its gap. The melt's height is fixed by an assumed volume for each oxide, which the added thickness mostly repeats.", "note": "This is one small glass. Its step scatters from glass to glass by 0.6 to 1.2 V, depending on the layer, so only the mean of many is a prediction. A state's shares are as the DFT code divides it among the atoms, and another division would give other shares.", "zero_of_the_shifts": "The blank only adds HfO₂ to HfO₂, which should shift nothing, yet its vacuum step lies 0.26 ± 0.05 V from that of the stack with no layer, for an unknown cause. So the zero of these shifts is unsure by about that much, and those from the blank were mostly more negative than the measured ones.", "threshold_shift_of_all_cells_V": {"mean": -0.942, "standard_error": 0.076, "cells": 127, "mean_from_the_stack_with_no_layer": -0.672}, "r2SCAN": {"vacuum_step_hafnia_less_silica_eV": -0.791, "slab_gap_eV": 3.745, "highest_filled_state_shares": {"O": 0.95, "Si": 0.0, "Hf": 0.02, "Ba": 0.02, "In": 0.01}, "lowest_empty_state_shares": {"O": 0.58, "Si": 0.05, "Hf": 0.04, "Ba": 0.04, "In": 0.29}, "threshold_shift_V": -0.578, "largest_force_left_eV_per_angstrom": 0.071, "dopants": {"Ba": {"effective_coordination_number": 5.89, "oxygen_bond_angstrom": 2.766, "share_of_its_oxygens_on_Si": 0.64, "share_of_its_oxygens_on_Hf": 0.39}, "In": {"effective_coordination_number": 4.16, "oxygen_bond_angstrom": 2.066, "share_of_its_oxygens_on_Si": 0.69, "share_of_its_oxygens_on_Hf": 0.31}}, "Si_O_Si_bridges": 42, "oxygens_on_one_Si": 13, "O_O_bonds": 0}, "structure_from_the_learned_potentials": {"cell_angstrom": [10.5, 10.5, 29.0], "elements": "O O Si O O O O Si Si O O Si O O O Si O O Si Si Si O O Si O O O Si O O Si Si O O O O O Si Si O O O Si Si O O Si O O Si O O O O O O O O O Si O Si Si O O O O Si Si O O Si Hf O O O Hf Hf O O O Hf O Hf O Hf Hf O O Hf Hf O O O O Hf O O O O Hf Hf O Hf Hf O O O O O O O O O Hf Hf Hf Hf O O O O O Hf O O Hf O O O O Hf O O O Hf Hf O O O Hf O O O O Ba Ba O In O Ba In O O In O In O O O Ba O", "tags": "100010111010110001101101111100110011101101010001000101011110010100001000112212121111212222222122211212122112112211121222122111111112122211221221111111111111111111", "positions_angstrom": [[10.006, 1.177, 11.768], [0.514, 7.755, 7.905], [7.578, 5.099, 5.944], [5.448, 2.96, 7.298], [8.51, 10.478, 17.965], [6.96, 9.418, 5.726], [8.501, 6.177, 11.666], [2.307, 3.881, 12.871], [2.897, 0.354, 9.464], [1.35, 4.02, 5.359], [5.5, 8.437, 14.609], [0.034, 3.964, 6.344], [1.667, 1.042, 10.264], [0.995, 5.062, 16.651], [3.249, 5.728, 5.589], [6.077, 6.374, 8.197], [7.47, 6.648, 5.37], [9.727, 6.21, 9.504], [1.131, 1.309, 11.797], [3.808, 7.034, 6.354], [6.137, 3.034, 10.466], [7.42, 2.39, 9.573], [5.039, 7.69, 5.525], [5.147, 9.935, 15.318], [9.927, 8.465, 11.013], [7.661, 10.359, 10.393], [5.692, 1.982, 11.556], [6.906, 5.94, 11.292], [6.71, 7.757, 7.63], [0.316, 5.029, 7.535], [7.81, 0.793, 9.152], [1.917, 4.166, 15.682], [4.504, 6.445, 7.728], [2.979, 3.756, 7.43], [1.34, 2.976, 11.883], [3.712, 9.957, 10.509], [0.634, 6.195, 11.692], [4.164, 3.02, 8.255], [9.839, 6.904, 11.019], [8.112, 8.601, 16.177], [4.05, 3.232, 5.107], [1.808, 5.982, 9.528], [5.555, 2.891, 5.691], [6.162, 8.233, 13.118], [9.461, 0.794, 8.538], [3.743, 1.508, 8.663], [9.966, 0.881, 7.008], [5.073, 8.856, 12.13], [0.534, 10.145, 6.695], [2.902, 4.169, 5.839], [2.411, 9.718, 8.435], [6.408, 6.38, 9.811], [6.595, 4.036, 5.179], [6.853, 4.302, 11.257], [0.008, 2.388, 6.731], [7.654, 8.802, 13.111], [3.76, 7.122, 10.432], [2.864, 5.175, 12.051], [1.894, 0.52, 12.936], [0.559, 6.25, 8.546], [9.084, 4.483, 5.778], [3.762, 8.524, 11.258], [1.488, 8.949, 7.349], [4.879, 3.645, 9.598], [8.576, 0.774, 6.198], [6.12, 1.372, 5.516], [6.996, 5.216, 7.479], [7.029, 0.372, 6.452], [2.298, 6.454, 11.125], [2.605, 8.134, 6.463], [6.599, 0.377, 8.077], [6.583, 7.89, 6.006], [2.033, 2.071, 18.358], [3.016, 9.037, 20.253], [6.545, 5.547, 23.885], [1.626, 0.299, 22.079], [4.505, 3.694, 19.648], [2.737, 9.046, 22.361], [3.114, 3.913, 18.25], [9.403, 3.798, 21.881], [8.622, 2.034, 20.179], [1.612, 5.558, 18.569], [3.158, 0.268, 18.237], [9.47, 3.871, 19.757], [4.103, 2.049, 23.85], [1.68, 9.088, 18.543], [0.151, 0.296, 23.466], [4.156, 0.3, 21.885], [9.352, 2.049, 23.841], [2.74, 2.049, 22.37], [7.987, 5.546, 22.358], [9.35, 5.552, 23.837], [6.547, 9.042, 23.886], [0.477, 7.351, 18.214], [1.294, 2.047, 23.893], [5.402, 0.293, 23.47], [4.154, 3.796, 21.886], [1.31, 4.257, 14.146], [0.24, 9.046, 20.006], [6.873, 3.794, 22.078], [4.227, 7.288, 19.785], [5.4, 7.294, 23.464], [10.184, 0.659, 14.99], [5.401, 3.795, 23.471], [7.989, 2.046, 22.363], [5.753, 9.926, 16.838], [2.942, 5.601, 20.244], [1.624, 3.797, 22.08], [8.184, 9.074, 20.176], [6.353, 3.584, 14.81], [9.401, 7.296, 21.874], [6.873, 0.295, 22.076], [2.421, 7.967, 12.092], [3.439, 2.962, 13.525], [9.894, 9.441, 15.845], [0.148, 3.797, 23.469], [7.197, 8.968, 17.926], [2.737, 5.549, 22.364], [1.293, 5.549, 23.887], [9.405, 0.301, 21.879], [8.117, 7.201, 18.375], [4.151, 7.294, 21.88], [6.546, 2.043, 23.89], [4.438, 0.214, 19.753], [1.261, 9.488, 16.613], [8.174, 5.489, 20.263], [9.593, 7.333, 19.764], [2.995, 2.073, 20.195], [5.739, 3.844, 17.92], [0.679, 3.439, 18.874], [5.487, 8.919, 19.323], [0.148, 7.296, 23.461], [6.445, 6.197, 16.659], [1.62, 7.297, 22.069], [4.104, 9.045, 23.836], [7.987, 9.046, 22.356], [9.458, 0.193, 19.765], [5.919, 0.669, 14.597], [6.871, 7.296, 22.068], [1.295, 9.044, 23.886], [7.052, 5.429, 18.429], [9.352, 9.047, 23.831], [4.102, 5.549, 23.841], [10.386, 8.047, 14.626], [6.216, 6.619, 12.618], [9.683, 3.613, 10.476], [8.576, 6.348, 14.981], [0.177, 5.604, 19.987], [1.813, 0.764, 14.982], [3.539, 10.07, 15.196], [7.253, 1.974, 16.808], [5.178, 4.7, 16.054], [3.292, 5.044, 15.546], [0.628, 0.665, 18.726], [8.891, 9.936, 11.929], [2.019, 2.557, 16.193], [5.368, 2.313, 13.513], [2.983, 7.306, 18.218], [5.484, 1.865, 19.579], [5.461, 5.658, 19.707], [2.369, 7.597, 14.779], [8.477, 4.088, 18.023]]}, "structure_after_r2SCAN": {"cell_angstrom": [10.5, 10.5, 29.0], "elements": "O O Si O O O O Si Si O O Si O O O Si O O Si Si Si O O Si O O O Si O O Si Si O O O O O Si Si O O O Si Si O O Si O O Si O O O O O O O O O Si O Si Si O O O O Si Si O O Si Hf O O O Hf Hf O O O Hf O Hf O Hf Hf O O Hf Hf O O O O Hf O O O O Hf Hf O Hf Hf O O O O O O O O O Hf Hf Hf Hf O O O O O Hf O O Hf O O O O Hf O O O Hf Hf O O O Hf O O O O Ba Ba O In O Ba In O O In O In O O O Ba O", "tags": "100010111010110001101101111100110011101101010001000101011110010100001000112212121111212222222122211212122112112211121222122111111112122211221221111111111111111111", "positions_angstrom": [[9.966, 1.251, 11.71], [0.514, 7.755, 7.905], [7.578, 5.099, 5.944], [5.448, 2.96, 7.298], [8.76, 10.318, 17.695], [6.96, 9.418, 5.726], [8.515, 6.188, 11.629], [2.352, 3.865, 12.714], [2.859, 0.376, 9.453], [1.35, 4.02, 5.359], [5.505, 8.418, 14.49], [0.034, 3.964, 6.344], [1.578, 1.069, 10.154], [1.161, 5.019, 16.482], [3.249, 5.728, 5.589], [6.077, 6.374, 8.197], [7.47, 6.648, 5.37], [9.718, 6.243, 9.481], [1.092, 1.348, 11.701], [3.808, 7.034, 6.354], [6.17, 3.028, 10.405], [7.444, 2.409, 9.493], [5.039, 7.69, 5.525], [5.216, 9.929, 15.192], [9.933, 8.505, 10.97], [7.681, 10.383, 10.398], [5.749, 1.932, 11.448], [6.925, 5.917, 11.261], [6.71, 7.757, 7.63], [0.316, 5.029, 7.535], [7.818, 0.795, 9.144], [2.02, 4.088, 15.495], [4.504, 6.445, 7.728], [2.979, 3.756, 7.43], [1.347, 3.005, 11.73], [3.616, 10.033, 10.577], [0.652, 6.259, 11.658], [4.164, 3.02, 8.255], [9.845, 6.943, 10.991], [8.082, 8.55, 15.938], [4.05, 3.232, 5.107], [1.795, 5.934, 9.508], [5.555, 2.891, 5.691], [6.178, 8.211, 13.016], [9.461, 0.794, 8.538], [3.743, 1.508, 8.663], [9.966, 0.881, 7.008], [5.157, 8.83, 11.965], [0.534, 10.145, 6.695], [2.902, 4.169, 5.839], [2.411, 9.718, 8.435], [6.39, 6.374, 9.803], [6.595, 4.036, 5.179], [6.901, 4.284, 11.204], [0.008, 2.388, 6.731], [7.691, 8.72, 13.004], [3.663, 7.238, 10.298], [2.902, 5.177, 11.928], [1.844, 0.531, 12.822], [0.559, 6.25, 8.546], [9.084, 4.483, 5.778], [3.746, 8.564, 11.237], [1.488, 8.949, 7.349], [4.895, 3.665, 9.577], [8.576, 0.774, 6.198], [6.12, 1.372, 5.516], [6.996, 5.216, 7.479], [7.029, 0.372, 6.452], [2.304, 6.482, 11.084], [2.605, 8.134, 6.463], [6.599, 0.377, 8.077], [6.583, 7.89, 6.006], [2.201, 2.021, 18.155], [3.165, 8.966, 20.025], [6.712, 5.479, 23.658], [1.793, 0.231, 21.852], [4.698, 3.598, 19.446], [2.904, 8.978, 22.133], [3.336, 3.837, 18.007], [9.569, 3.73, 21.653], [8.78, 1.971, 19.934], [1.771, 5.505, 18.376], [3.304, 0.211, 18.028], [9.637, 3.809, 19.527], [4.269, 1.981, 23.622], [1.82, 9.059, 18.36], [0.317, 0.228, 23.239], [4.323, 0.232, 21.658], [9.518, 1.981, 23.613], [2.906, 1.981, 22.142], [8.153, 5.478, 22.13], [9.516, 5.484, 23.609], [6.713, 8.974, 23.658], [0.631, 7.32, 18.001], [1.46, 1.979, 23.666], [5.568, 0.226, 23.242], [4.32, 3.728, 21.658], [1.356, 4.205, 13.993], [0.381, 8.988, 19.808], [7.039, 3.727, 21.851], [4.383, 7.208, 19.557], [5.567, 7.226, 23.236], [10.106, 0.569, 14.824], [5.567, 3.727, 23.243], [8.155, 1.978, 22.135], [5.857, 9.943, 16.701], [3.098, 5.538, 20.015], [1.79, 3.729, 21.852], [8.324, 9.02, 19.941], [6.426, 3.512, 14.656], [9.567, 7.228, 21.646], [7.04, 0.228, 21.848], [2.51, 7.928, 12.155], [3.482, 2.909, 13.294], [9.896, 9.377, 15.75], [0.315, 3.729, 23.241], [7.308, 8.906, 17.737], [2.904, 5.481, 22.136], [1.459, 5.482, 23.66], [9.571, 0.233, 21.651], [8.258, 7.143, 18.136], [4.318, 7.226, 21.652], [6.712, 1.975, 23.662], [4.596, 0.141, 19.529], [1.331, 9.523, 16.438], [8.33, 5.42, 20.03], [9.734, 7.274, 19.532], [3.174, 2.019, 19.971], [5.973, 3.701, 17.747], [0.877, 3.402, 18.694], [5.631, 8.828, 19.125], [0.315, 7.228, 23.233], [6.494, 6.128, 16.489], [1.786, 7.229, 21.841], [4.27, 8.977, 23.608], [8.153, 8.978, 22.128], [9.61, 0.134, 19.547], [6.03, 0.606, 14.421], [7.038, 7.228, 21.84], [1.461, 8.976, 23.658], [7.219, 5.352, 18.205], [9.519, 8.98, 23.603], [4.268, 5.482, 23.613], [10.438, 7.975, 14.56], [6.214, 6.575, 12.578], [9.704, 3.619, 10.352], [8.509, 6.368, 14.695], [0.324, 5.558, 19.766], [1.796, 0.649, 14.867], [3.617, 10.095, 15.058], [7.575, 1.917, 16.47], [5.254, 4.577, 15.958], [3.413, 4.92, 15.303], [0.798, 0.634, 18.583], [8.92, 9.971, 11.934], [2.069, 2.485, 16.004], [5.392, 2.253, 13.398], [3.14, 7.25, 17.978], [5.663, 1.77, 19.426], [5.616, 5.583, 19.47], [2.427, 7.502, 14.81], [8.683, 4.049, 17.78]]}, "run_times": ["melt and quench of 2 cells with the learned potential PET-MAD, 64 runs (162 atoms): 2,210 to 11,181 s each on 4 vCPUs (AMD EPYC, Intel Xeon).", "r²SCAN relaxation, 127 runs (162 atoms): 112 to 1,257 s each on 16 vCPUs (AMD EPYC, Intel Xeon).", "HSE06 single point, 4 runs (162 atoms): 539 to 985 s each on 16 vCPUs (AMD EPYC, Intel Xeon)."]}